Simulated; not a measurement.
{"formula": "Zr2IrAs", "space_group": "P2_1/m", "property": "plasma frequency and Fermi velocity", "method": {"name": "r²SCAN", "program": "The DFT code and BoltzTraP2 26.3.1", "known_error": "In our tests on 28 metals, its plasma frequencies missed the measured ones by 13% in the median and were mostly too high, most of all in the magnets Fe and FeSn, at 1.7 and 2.6 times the measured."}, "notes": ["BoltzTraP2 interpolated the bands from 380 irreducible k-points. The sums over the Fermi surface are at 300 K, without spin–orbit coupling. The plasma frequency is Drude's, unscreened. All electrons are taken to have one mean free path λ, which isn't calculated. Correlations that make electrons heavier are left out."], "values": {"plasma_frequency_eV": 3.33, "rms_fermi_velocity_1e5_m_per_s": 3.79, "resistivity_times_mean_free_path_1e-16_ohm_m2": 18.4, "lowest_plasma_frequency_eV": 2.86, "highest_plasma_frequency_eV": 3.87, "resistivity_times_mean_free_path_along_best_axis_1e-16_ohm_m2": 15.3, "resistivity_times_mean_free_path_along_worst_axis_1e-16_ohm_m2": 23.4}, "structure": {"cell": {"a": 5.413, "b": 3.895, "c": 7.704, "beta": 109.44}, "sites": [["Zr", "2e", 0.1934, 0.25, 0.4164], ["Zr", "2e", 0.7344, 0.25, 0.939], ["Ir", "2e", 0.1242, 0.25, 0.7938], ["As", "2e", 0.617, 0.25, 0.2968]], "relaxed_in": "r²SCAN", "starting_structure": "a calculated one from the Alexandria database"}, "ground_state": {"method": "r²SCAN", "program": "dft", "energy_above_hull_meV_per_atom": 55, "magnetic_order": "none"}, "notes_on_the_results": {"notes": ["The plasma frequency is 3.87 eV at 14° from [101], 3.18 along b and 2.86 at 6° from [10−1], with a root mean square of 3.33. On their own k-mesh, these sums have 0.57 states per eV and atom at the Fermi level.", "The resistivity times λ is 15.3 × 10⁻¹⁶ Ω m² at 17° from the normal to the bc plane, 18.2 along b and 23.4 at 17° from c, with a harmonic mean of 18.4."]}, "run_times": {"this_property": ["r²SCAN single point with band energies, 3 runs (8 atoms, 288 k-points): from 10 s (bands at 144 k-points) to 17 s (bands at 320 k-points) on 16 vCPUs (AMD EPYC), summing to 39 s.", "BoltzTraP2, band interpolation and Boltzmann transport, 2 runs (8 atoms, 5 bands): 4 s (144 irreducible k-points) and 5 s (380 irreducible k-points) on 4 vCPUs (AMD EPYC).", "Together these used 11 vCPU-minutes."]}}